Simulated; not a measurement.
{"formula": "KLiYF5", "space_group": "P2_1/c", "property": "band gap under pressure", "method": {"name": "r²SCAN, from cells of slightly less and more volume with the shape and atoms relaxed, at 0 K", "program": "dft", "known_error": "In our tests of r²SCAN on nine mostly stiff crystals without moments, the gap's dE/d ln V was on average 1.0 eV from the measured one and its dE/dP 7 meV per GPa, though a soft crystal's error per GPa can be many times that."}, "notes": ["The remaining notes are on the crystal's structure and ground state.", "The gap of a halide in r²SCAN is typically 25 to 35% too narrow, by our tests."], "structure": {"cell": {"a": 6.447, "b": 11.697, "c": 6.269, "beta": 113.58}, "sites": [["K", "4e", 0.0551, 0.1508, 0.0408], ["Li", "4e", 0.4394, 0.745, 0.5391], ["Y", "4e", 0.3176, 0.5026, 0.18], ["F", "4e", 0.044, 0.5095, 0.8249], ["F", "4e", 0.276, 0.6966, 0.2218], ["F", "4e", 0.2908, 0.175, 0.7834], ["F", "4e", 0.3345, 0.5331, 0.549], ["F", "4e", 0.4619, 0.1058, 0.4627]], "relaxed_in": "r²SCAN", "starting_structure": "a measured one from the Crystallography Open Database"}, "values": {"gap_slope_with_pressure_meV_per_GPa": 106, "gap_slope_with_log_volume_eV": -5.76, "least_direct_gap_slope_with_log_volume_eV": -5.87, "hydrostatic_bulk_modulus_GPa": 54.5}, "ground_state": {"method": "r²SCAN", "program": "dft", "energy_above_hull_meV_per_atom": 0, "band_gap_eV": 8.19, "magnetic_order": "none"}, "notes_on_the_results": {"notes": ["With 2% less and more volume (steps of 0.02 in ln V), and the shape and atoms relaxed, the pressure changes by +1.14 and −1.04 GPa, which is a bulk modulus of 54.5 GPa. Each 1% of volume changes a by 0.30%, b by 0.41% and c by 0.36%, and the angles too.", "The r²SCAN gap changes by +112 meV when squeezed and by −118 meV when stretched, so dE/d ln V is −5.76 eV and dE/dP is 105.8 meV per GPa.", "The least direct gap changes by +114 meV when squeezed and by −120 meV when stretched, so its dE/d ln V is −5.87 eV and its dE/dP is 107.8 meV per GPa."]}, "run_times": {"this_property": ["r²SCAN relaxation in a fixed cell, 7 runs (32 atoms, 96 k-points): from 21 s (1 step) to 36 s (4 steps) on 16 vCPUs (AMD EPYC), summing to 3.6 min.", "r²SCAN single point with band energies, 3 runs (32 atoms, 24 k-points, bands at 38 k-points): 11 to 12 s each on 16 vCPUs (AMD EPYC), summing to 35 s.", "Together these used 68 vCPU-minutes."]}}